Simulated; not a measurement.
{"formula": "C14H10O4S2", "space_group": "C2/c", "property": "spin–orbit splittings at the band edges", "method": {"name": "r²SCAN with spin–orbit coupling", "program": "dft", "known_error": "In our tests on 11 semiconductors with no atom heavier than tellurium, r²SCAN's split-off energies were typically 5% under the measured ones (in Carrier and Wei, arXiv:cond-mat/0403409), while its gaps are usually too narrow, and its spin splittings have had only one test against measurement (Sakano et al., arXiv:1205.3005)."}, "notes": ["The bands, and so the gap, were made self-consistent with spin–orbit coupling, with no atom moved.", "The crystal has an inversion, which with time reversal keeps every level twofold, so no band's spins are split.", "Coordinates of k are in the reciprocal axes of the conventional cell.", "The remaining notes are on the crystal's structure and ground state.", "In a crystal of molecules, the gap in r²SCAN+rVV10 was typically 35 to 45% narrower than by G₀W₀ in our tests."], "structure": {"cell": {"a": 14.682, "b": 4.894, "c": 17.219, "beta": 92.46}, "sites": [["C", "8f", 0.0625, 0.2054, 0.0499], ["C", "8f", 0.0692, 0.1612, 0.6481], ["C", "8f", 0.1136, -0.0131, 0.0918], ["C", "8f", 0.1158, 0.3669, 0.6886], ["C", "8f", 0.2043, 0.0686, 0.5763], ["C", "8f", 0.2064, 0.4254, 0.6726], ["C", "8f", 0.2503, 0.2751, 0.6169], ["H", "8f", -0.0013, 0.116, 0.6591], ["H", "8f", 0.0697, 0.4895, 0.9738], ["H", "8f", 0.1797, 0.1769, 0.3956], ["H", "8f", 0.2383, 0.0474, 0.0327], ["H", "8f", 0.2421, 0.4105, 0.2035], ["O", "8f", 0.0174, 0.2591, 0.4361], ["O", "8f", 0.108, 0.3355, -0.0026], ["S", "8f", 0.0683, 0.4322, 0.2626]], "relaxed_in": "r²SCAN+rVV10", "starting_structure": "a measured one from the Crystallography Open Database"}, "values": {"r²SCAN_gap_without_the_coupling_eV": 2.51, "r²SCAN_gap_with_the_coupling_eV": 2.51, "valence_top_at": "near k = (0.03, 0.47, 0)", "conduction_bottom_at": "zone-boundary point k = (0.5, 0.5, −0.5)", "valence_spin_splitting_meV": 0, "valence_spin_splitting_coefficient_α_eV_Å": 0, "conduction_spin_splitting_meV": 0, "conduction_spin_splitting_coefficient_α_eV_Å": 0}, "ground_state": {"method": "r²SCAN+rVV10", "program": "dft", "energy_above_hull_meV_per_atom": 175, "magnetic_order": "none"}, "notes_on_the_results": {"notes": ["Without the coupling, neither edge is a threefold level that lies clear of the other bands, so no split-off energy is given.", "The remaining notes are on the crystal's structure and ground state.", "Its volume ends 6% smaller than in the measured structure from which it began. The calculation leaves out thermal and zero-point expansion."]}, "run_times": {"this_property": ["r²SCAN single point, 2 runs (60 atoms): 5 s (15 k-points) and 23 s (80 k-points) on 16 vCPUs.", "r²SCAN single point with band energies, 2 runs (60 atoms, 15 k-points): 9 s (bands at 18 k-points) and 29 s (bands at 35 k-points) on 16 vCPUs.", "r²SCAN+SOC single point with band energies (60 atoms, 15 k-points, with a search for the band edges over many further k-points): 29 s on 16 vCPUs (AMD EPYC).", "Together these used 25 vCPU-minutes."]}}